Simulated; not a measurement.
{"formula": "Ag2CdGeS4", "space_group": "Pmn2_1", "property": "doping limits", "method": {"name": "r²SCAN supercells of the charged native defects, at one k-point, corrected for their size, and set against HSE06's band edges", "program": "VASP 6.6.1, with our DFT code for the band edges and the permittivity, and pydefect 0.10.1 for the correction", "known_error": "Where two crystals' limits differed by 0.75 eV or more, the one with the lower value had reached the higher measured carrier density in 26 of 26 p-type pairs, mostly against three oxides, and 36 of 47 n-type ones, and in wide gaps the limits can be too hopeful by 0.7 eV or more."}, "notes": ["The limits are from vacancies of Ag, Cd, Ge and S; interstitial Ag, Cd, Ge and S; the antisites S on Ag, S on Cd, S on Ge, Ag on S, Cd on S, Cd on Ag, Ge on Ag, Ge on Cd, Ag on Cd, Cd on Ge and Ge on S. Net charges are in brackets, with any spin. With its electrons paired, each is taken at its usual charges, or, if it has none, at growing charges of both signs, up to one that is too great for it, and beyond 4 only as far as its ions' full charges lead. Unpaired electrons are tried where one of those states has a level for them. A listed state needn't be the defect's stable one anywhere in the gap, and at a high charge may include carriers that the host traps beside it. The supercell has 48 atoms, and its images lie 9.7 Å apart. There, at one mean-value k-point, away from Γ, VASP relaxed 105 defect structures with PBEsol, and then, with r²SCAN, each defect's best at each charge that it held. A relaxation stops, often at its first step in the second functional, once it is predicted to gain under 4 meV more in the first or 8 meV in the second, and that gain is counted. One that runs out of steps may have up to 50 meV left. The size correction (after Kumagai and Oba) uses a static permittivity of 8.6 to 9.6 by axis.", "A limit is the Fermi level at which the first of these native defects costs nothing, and says nothing of whether a dopant dissolves or is shallow.", "The remaining notes are on the crystal's structure and ground state.", "r²SCAN puts Cu's and Ag's filled d levels too high, so such a compound's gap is typically 0.6 to 1.1 eV too narrow, and can close."], "caution": "Some of these results are doubtful; see the notes after them.", "values": {"host_band_gap_eV": 1.76, "p_type_limit_above_valence_band_eV": 0.22, "n_type_limit_below_conduction_band_eV": 0.37, "growth_for_these_limits": "the best for each doping"}, "structure": {"cell": {"a": 7.79, "b": 7.096, "c": 6.656}, "sites": [["Ag", "4b", 0.242, 0.1725, 0], ["Cd", "2a", 0, 0.3583, 0.4812], ["Ge", "2a", 0, 0.6734, 0.9847], ["S", "2a", 0, 0.3809, 0.8657], ["S", "2a", 0, 0.68, 0.319], ["S", "4b", 0.2317, 0.8308, 0.8778]], "relaxed_in": "r²SCAN", "starting_structure": "a calculated one from the Materials Project"}, "ground_state": {"method": "r²SCAN", "program": "our DFT code", "energy_above_hull_meV_per_atom": 0, "magnetic_order": "none"}, "notes_on_the_results": {"notes": ["Aligned by the mean electrostatic potential, HSE06's valence-band top lies 0.47 eV below r²SCAN's, and its conduction-band bottom 0.22 eV above r²SCAN's, whose gap is 1.07 eV with the supercell's settings. The chemical potentials are bounded by the crystal's competing phases, calculated in our DFT code with r²SCAN at 0 K. Any lower form of its own formula is ignored.", "p-type limit: 0.22 eV, counted from the valence-band top into the gap. With the Fermi level there, Cd on Ag (+) costs nothing. By HSE06's edges that is too near the edge to tell whether p-type doping is hindered. This is in the growth that favours p-type doping most, with chemical potentials, counted from the elements at 0 K, of −0.28 eV for Ag, −1.79 eV for Cd, −1.21 eV for Ge and 0.00 eV for S, in equilibrium with elemental S, solid Ag₄CdGe₂S₇ from the Materials Project, solid Ag₁₀Ge₃S₁₁ (structure by analogy) and solid Ag₂GeS₃ from the Materials Project. The limit depends on how stable solid Ag₁₀Ge₃S₁₁ really is, for which only a predicted structure was used.", "In that growth, with the Fermi level at the valence-band top, the formation energies, in the order in which the donors would pin it, are −0.22 eV for Cd on Ag (+), 0.10 eV for Ge on Cd (2+), 0.16 eV for interstitial Ag (+), 0.90 eV for Ge on Ag (3+), 1.01 eV for Ge on Ag (2+, spin 1/2), 1.03 eV for interstitial Cd (2+), 1.13 eV for the S vacancy (2+), 1.32 eV for interstitial Ge (2+), 0.68 eV for Ge on Cd (+, spin 1/2), 1.45 eV for S on Cd (2+), 1.78 eV for S on Ge (2+), 1.04 eV for Ge on Ag (+), 3.20 eV for Ag on S (3+), 1.11 eV for S on Ag (+), 2.46 eV for Cd on S (2+), 2.47 eV for Ag on S (2+, spin 1/2), 1.50 eV for S on Cd (+, spin 1/2), 1.63 eV for Ag on S (+), 1.83 eV for S on Ge (+, spin 1/2), 1.86 eV for the S vacancy (+, spin 1/2), 2.11 eV for interstitial Cd (+, spin 1/2), 2.58 eV for interstitial Ge (+, spin 1/2) and 3.08 eV for Cd on S (+, spin 1/2). Where a defect costs more at a greater charge, by these energies it never takes that charge with the Fermi level in the gap. Cd on Ag (+) has 4 S at 2.55 Å, where Ag had 4 S at 2.52 to 2.57 Å.", "n-type limit: 0.37 eV, counted from the conduction-band bottom into the gap. With the Fermi level there, Ag on Cd (−) costs nothing. This is in the growth that favours n-type doping most, with chemical potentials, counted from the elements at 0 K, of −0.04 eV for Ag, −1.00 eV for Cd, 0.00 eV for Ge and −0.62 eV for S, in equilibrium with elemental Ge, solid CdS from the Materials Project and solid Cd₄GeS₆ from the Materials Project.", "In that growth, with the Fermi level at the conduction-band bottom, the formation energies, in the order in which the acceptors would pin it, are −0.37 eV for Ag on Cd (−), −0.32 eV for the Ag vacancy (−), 0.03 eV for the Cd vacancy (2−), 0.92 eV for Cd on Ge (2−), 1.39 eV for the S vacancy (2−), 1.79 eV for Ge on S (2−), 0.90 eV for the Cd vacancy (−, spin 1/2), 2.71 eV for Ag on S (3−), 4.02 eV for the Ge vacancy (4−), 1.11 eV for the S vacancy (−, spin 1/2), 3.56 eV for the Ge vacancy (3−, spin 1/2), 2.41 eV for interstitial S (2−), 2.43 eV for Ag on S (2−, spin 1/2), 2.77 eV for Cd on S (2−), 1.62 eV for Cd on Ge (−, spin 1/2), 1.82 eV for Ge on S (−, spin 1/2), 1.85 eV for Ag on S (−), 2.69 eV for interstitial S (−, spin 1/2) and 3.21 eV for Cd on S (−, spin 1/2). Where a defect costs more at a greater charge, by these energies it never takes that charge with the Fermi level in the gap. For Cd on S (4−) there is only a rough estimate from PBEsol, by which it would pin the Fermi level later. Ag on Cd (−) has 4 S at 2.53 to 2.58 Å, where Cd had 4 S at 2.52 to 2.58 Å.", "Interstitial Ge (4+), interstitial Ge (3+), S on Ag (3+), S on Ag (2+), S on Cd (4+), S on Cd (3+), Cd on S (4+) and Cd on S (3+) are left out, since each doesn't hold that charge here, and takes electrons from the valence band or from distant atoms. Cd on S (3−) is left out, since it doesn't hold that charge here, and gives electrons to the conduction band or to distant atoms. Whether a defect holds a charge was tested only in PBEsol or r²SCAN, so a state that is left out might be held with the Fermi level between r²SCAN's band edge and HSE06's. The p-type limit lies beyond r²SCAN's own band edge, so such a state could pin the Fermi level sooner. A hole or an electron in a wide orbital that is made of a band's own states is taken to move with that band's edge from r²SCAN to HSE06. The formation energies above include that change, which is 0.94 eV for Ag on S (3+) and 0.47 eV for Ag on S (2+, spin 1/2).", "Another form of this crystal is 3 meV per atom lower, so this one may be unstable to a distortion that this supercell can't hold."]}, "run_times": {"this_property": ["Our DFT code, r²SCAN single point (16 atoms, 36 k-points): 12 s on 4 vCPUs (AMD EPYC).", "Our DFT code, HSE06 single point (16 atoms, 54 k-points): 1.9 min on 16 vCPUs (AMD EPYC).", "Our DFT code, r²SCAN single point with band energies (16 atoms, 54 k-points, bands at 4 k-points): 22 s on 4 vCPUs (AMD EPYC).", "Our DFT code, r²SCAN DFPT Γ-point phonons, permittivity and Born charges with their ground state (16 atoms, 72 k-points, 294-point k-mesh for the density and further k-points of its own for the field's response): 6.5 min on 16 vCPUs (Intel Xeon).", "pydefect, finite-size charge corrections, 148 runs: 2 to 3 s each on 4 vCPUs, summing to 5.0 min.", "Its runs, timed or not, include those on the perfect crystal, and any on an element, but not those behind its hull of competing phases."]}}